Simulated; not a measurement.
{"material": "amorphous Si₀.₈Al₀.₂O₀.₇₆N₀.₇₆ on Si₃Ge", "family": "amorphous insulators on silicon, germanium and other cubic channels", "design": {"channel": "Si3Ge", "host": "Si", "guest": "Al", "share": 0.2, "nitrogen": 0.5}, "what": "band alignment of amorphous Si₀.₈Al₀.₂O₀.₇₆N₀.₇₆ and Si₃Ge(001), as the mean of 10 stacks", "method": "A stack is periodic, with two abrupt interfaces on Si₃Ge(001), and has no native oxide, interlayer, hydrogen or fixed charge. The insulator has just enough extra anions to take the electrons of the faces' cut bonds. The channel is an unstrained, ordered cell of eight atoms, and not a random alloy. The insulator was melted and quenched between the faces by the learned potential PET-MAD, with every mass set to 25 u, under restraints that keep the channel whole, its back bonds free of anions, the anions apart and the film unpolarised. Then r²SCAN relaxed it for up to about eight steps at one k-point, with the channel's inner planes held, and lined up the two sides by the potentials at their atoms. The insulator's edges are medians over 5 cells of the glass alone, which PET-MAD quenched and r²SCAN relaxed. They are from PBE0 with 1/ε∞ of exact exchange, in one snapshot of PET-MAD's zero-point and 300 K vibrations. The channel's edges are HSE06's at r²SCAN's lattice, with the valence edge raised as spin–orbit coupling raises r²SCAN's. The code is our DFT code, but for the channel's lattice and spin–orbit shift and the glass's ε∞, which are VASP's. The optical permittivity is from r²SCAN in VASP.", "check_against_measurements": {"summary": "This method failed its check, against internal photoemission from one group on 12 channels and photoemission from seven groups on silicon. Between channels, a change in the insulator's conduction edge over the channel's valence edge was 0.68 eV off (root mean square), where 0.5 was allowed and predicting no change gives 0.70. A change of insulator was 0.69 eV off for electrons, against 0.64, and 0.87 for holes, against 0.92. Without silica, both were about twice as far off as predicting no change. Against internal photoemission, the conduction edges of insulators other than silica lay 0.5 eV too low on silicon, on average, and 0.5 eV too high on germanium. Barriers for holes were 0.7 eV too high on average, and Al₂O₃'s and HfO₂'s on silicon 0.9 to 2.3 eV too high. Nine of the alloy channels weren't compared, SiGe among them. The channel's gap, which the barrier for electrons subtracts, is unchecked, as are the density, the permittivity and the bonds.", "properties": {}}, "caveats": ["The potential feels no long-range field, and it sets where the ions near the interface end up, and so the interface's dipole. Melting eight pairs again in r²SCAN moved their mean barriers by up to 0.7 eV, and the standard errors leave that out.", "A stack has a gap if r²SCAN gives it over 0.3 eV at its one k-point. The others are averaged in, and the mean is unsound if they are the majority.", "By our own rule, a cell is partly crystallised if its cations' strongest Bragg peak is over half a perfect crystal's. Glassy ones have 0.15 to 0.4 of it, and some lie between.", "The hybrid's gaps of these glasses can miss those of real films by about 2 eV either way. Silica's is 9.9 eV against a measured 8.9 (Afanas'ev and Stesmans, 2000)."], "against_photoemission": "This very pair wasn't compared. In the check's Si₀.₅₇Hf₀.₄₃O₁.₂₆N₀.₄₉ on Si, the insulator's conduction edge over the channel's valence edge is 0.38 eV above one group's measured value, and the barrier for holes is 0.60 eV above one group's measured value. Nitrogen moves the valence edge, and this design may miss by another amount.", "percent_of_stacks_with_a_gap": 0.0, "channel_gap_ev": 0.915, "values": {"electron_barrier_ev": null, "hole_barrier_ev": null, "insulator_gap_ev": 6.114, "density_g_cm3": 2.576, "optical_permittivity": 2.961}, "standard_errors_of_sampling": {"electron_barrier_ev": 0.33, "hole_barrier_ev": 0.266, "insulator_gap_ev": 0.308, "density_g_cm3": 0.047, "optical_permittivity": 0.045}, "standard_deviation_between_stacks_ev": 0.702, "with_the_glass_edges_from": {"r2scan": {"electron_barrier_ev": null, "hole_barrier_ev": null}, "hse06": {"electron_barrier_ev": null, "hole_barrier_ev": null}, "dielectric_dependent_pbe0_at_rest": {"electron_barrier_ev": null, "hole_barrier_ev": null}}, "partly_crystallised_but_counted_with_the_rest": {"stacks": "0 of 10", "cells_of_the_glass": "0 of 5"}, "definitions": "The barrier for holes is the channel's valence edge less the insulator's, and that for electrons is the insulator's conduction edge less the channel's. By our own rule, the glass's valence edge passes over one filled level for every 20 anions, which in oxides usually puts it 0.2 to 0.7 eV under the highest, and with nitrogen can put it further. Its conduction edge passes over up to as many empty levels that are spread over fewer than ten atoms.", "notes_on_the_results": {"why_null": "Most of this design's stacks have no gap, so charge can cross their interfaces and pin the line-up. The mean barriers are left null, as are those of each stack with no gap."}, "run_times": ["r²SCAN and HSE06 on the channel's crystal in our DFT code (8 atoms): 120 s on 16 vCPUs (Intel Xeon).", "melt, quench and vibrations of the glass with PET-MAD, 6 runs (126 atoms): 1,090 to 1,171 s each on 4 vCPUs (Intel Xeon).", "r²SCAN relaxation of the glass in our DFT code, 5 runs (126 atoms): 115 to 308 s each on 16 vCPUs (AMD EPYC, Intel Xeon).", "levels of the glass in our DFT code, once with HSE06 and twice with dielectric-dependent PBE0, 5 runs (126 atoms): 149 to 231 s each on 16 vCPUs (AMD EPYC).", "r²SCAN relaxation of the glass in our DFT code, with no result: 765 s on 16 vCPUs (Intel Xeon).", "melt and quench of the insulator on the channel with PET-MAD, 10 runs (252 atoms): 1,099 to 1,524 s each on 16 vCPUs (AMD EPYC).", "r²SCAN relaxation of the stack in our DFT code, 10 runs (252 atoms): 132 to 512 s each on 16 vCPUs (AMD EPYC, Intel Xeon)."]}